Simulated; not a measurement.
{"formula": "Ni3Zn", "space_group": "I4/mmm", "property": "magnetic moments under pressure", "method": {"name": "r²SCAN, from cells of slightly less and more volume with the shape and atoms relaxed, at 0 K", "program": "dft", "known_error": "In our tests of r²SCAN on three strongly magnetic metals, the net moment's fall with pressure was within 12% of the measured one in two of them, but three times too small in YFe₂, and in 29 crystals whose d ln m/d ln V was 1 or more, another meta-GGA found no magnetic order in half, and typically differed by a factor of two in the rest."}, "notes": ["The remaining notes are on the crystal's structure and ground state.", "r²SCAN can give a metal moments that are too large, or that the real one lacks, and can choose the wrong order."], "values": {"log_moment_slope_with_log_volume": 1.09, "hydrostatic_bulk_modulus_GPa": 192}, "structure": {"cell": {"a": 3.575, "c": 6.904}, "sites": [["Ni", "2a", 0, 0, 0], ["Ni", "4d", 0, 0.5, 0.25], ["Zn", "2b", 0, 0, 0.5]], "relaxed_in": "r²SCAN", "starting_structure": "a calculated one from the Materials Project"}, "ground_state": {"method": "r²SCAN", "program": "dft", "energy_above_hull_meV_per_atom": 20, "magnetic_order": "ferromagnetic"}, "notes_on_the_results": {"notes": ["With 2% less and more volume (steps of 0.02 in ln V), and the shape and atoms relaxed, in the same magnetic order, the pressure changes by +4.02 and −3.65 GPa, which is a bulk modulus of 192 GPa. Each 1% of volume changes a by 0.34% and c by 0.31%.", "The integral of the spin density's size, which is 0.49 μB per atom, changes by −2.20% when squeezed and by +2.17% when stretched, so d ln m/d ln V is 1.09. The net moment changes by −0.027 and +0.026 μB per formula unit."]}, "run_times": {"this_property": ["r²SCAN relaxation in a fixed cell, 7 runs (4 atoms, 4,800 k-points, spin-polarised, 1 step): 6 to 18 s each on 16 vCPUs, summing to 91 s."]}}